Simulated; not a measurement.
{"series": "Core levels of the products of the adsorption of the compounds MF3 on bare In₀.₅Ga₀.₅As(110)", "what_changes": "the central atom M", "about": "These values are gathered from the members' own records, and the series may have further members that aren't given here. A pair of members is compared in the methods that have both. The methods disagree on it if two put it in opposite orders, each by more than any stated margin, and it's otherwise too close to tell if one is within that margin. Signs are counted likewise. A percentage is null where the mean size is within the margin. Agreement between methods doesn't show that they're right.", "quantities": [{"quantity": "F 1s binding energy from the clean face's vacuum level, in eV", "methods_and_checks": ["Plane-wave PAW DFT in VASP 6.6.1, as the difference of total energies with and without a core hole, corrected on a surface for the hole's periodic images. Each functional takes the same structure, which r²SCAN+rVV10 in our DFT code relaxed, mostly from a learned potential's proposal. Each element's binding energies are tied to one measured line, so the functionals' agreement on their size shows little, and it's their changes between members that test them. The runs have a frozen core, and on our test molecules r²SCAN's 2p shifts of Al, Si, P and S were on average 6 to 7% larger than all-electron PySCF's, by up to 0.6 eV, and some metals' were off by as large a share or more. A small shift whose initial- and final-state parts nearly cancel can be off by a larger one. A member with unlike atoms of an element gives the sort that its note names. Unless the quantity names an element, that atom can be of another element from one member to the next, as the one that binds comes first. Outside metals each face has its own zero, its vacuum level, so a change of binding energy between faces includes that of their potentials, and spectra wouldn't show it as it stands. Members can differ in their site and coverage, and their own records have the known errors."], "members": [{"member": "NF3", "note": "1s of F, bonded to Ga and In of the surface; its sort is unchecked against measurements", "r²SCAN": 689.29, "HSE06": 689.14, "PBEsol": 689.17}, {"member": "ClF3", "note": "1s of F, bonded to Ga and In of the surface; its sort is unchecked against measurements", "r²SCAN": 688.98, "HSE06": 688.82, "PBEsol": 688.88}], "agreement": {"margin": 0.1, "all methods": {"on_each_member's_sign": {"agree": 2, "disagree": 0}, "on_each_pair's_order": {"agree": 1, "disagree": 0}}, "HSE06 against r²SCAN": {"on_each_member's_sign": {"agree": 2, "disagree": 0}, "on_each_pair's_order": {"agree": 1, "disagree": 0}, "mean_difference": -0.155, "mean_absolute_difference_as_percent_of_the_mean_size": 0.0, "mean_absolute_difference_in_changes_between_members_as_percent_of_their_mean_size": 3.2}, "PBEsol against r²SCAN": {"on_each_member's_sign": {"agree": 2, "disagree": 0}, "on_each_pair's_order": {"agree": 1, "disagree": 0}, "mean_difference": -0.11, "mean_absolute_difference_as_percent_of_the_mean_size": 0.0, "mean_absolute_difference_in_changes_between_members_as_percent_of_their_mean_size": 6.5}}}, {"quantity": "shift of the named atom's line from the free molecule's, in eV", "methods_and_checks": ["Plane-wave PAW DFT in VASP 6.6.1, as the difference of total energies with and without a core hole, corrected on a surface for the hole's periodic images. Each functional takes the same structure, which r²SCAN+rVV10 in our DFT code relaxed, mostly from a learned potential's proposal. Each element's binding energies are tied to one measured line, so the functionals' agreement on their size shows little, and it's their changes between members that test them. The runs have a frozen core, and on our test molecules r²SCAN's 2p shifts of Al, Si, P and S were on average 6 to 7% larger than all-electron PySCF's, by up to 0.6 eV, and some metals' were off by as large a share or more. A small shift whose initial- and final-state parts nearly cancel can be off by a larger one. A member with unlike atoms of an element gives the sort that its note names. Unless the quantity names an element, that atom can be of another element from one member to the next, as the one that binds comes first. Outside metals each face has its own zero, its vacuum level, so a change of binding energy between faces includes that of their potentials, and spectra wouldn't show it as it stands. Members can differ in their site and coverage, and their own records have the known errors."], "members": [{"member": "NF3", "note": "1s of F, bonded to Ga and In of the surface; counted from free NF3's F bonded to N; its sort is unchecked against measurements", "r²SCAN": -5.51, "HSE06": -5.71, "PBEsol": -5.6}, {"member": "ClF3", "note": "2p3/2 of Cl, bonded to As and In of the surface; counted from free ClF3's Cl bonded to 3 F; its sort is unchecked against measurements", "r²SCAN": -9.02, "HSE06": -9.35, "PBEsol": -8.88}], "agreement": {"margin": 0.1, "all methods": {"on_each_member's_sign": {"agree": 2, "disagree": 0}, "on_each_pair's_order": {"agree": 1, "disagree": 0}}, "HSE06 against r²SCAN": {"on_each_member's_sign": {"agree": 2, "disagree": 0}, "on_each_pair's_order": {"agree": 1, "disagree": 0}, "mean_difference": -0.265, "mean_absolute_difference_as_percent_of_the_mean_size": 3.6, "mean_absolute_difference_in_changes_between_members_as_percent_of_their_mean_size": 3.7}, "PBEsol against r²SCAN": {"on_each_member's_sign": {"agree": 2, "disagree": 0}, "on_each_pair's_order": {"agree": 1, "disagree": 0}, "mean_difference": 0.025, "mean_absolute_difference_as_percent_of_the_mean_size": 1.6, "mean_absolute_difference_in_changes_between_members_as_percent_of_their_mean_size": 6.6}}}, {"quantity": "shift from the substrate's own line, of a surface atom that the species has changed, in eV", "methods_and_checks": ["Plane-wave PAW DFT in VASP 6.6.1, as the difference of total energies with and without a core hole, corrected on a surface for the hole's periodic images. Each functional takes the same structure, which r²SCAN+rVV10 in our DFT code relaxed, mostly from a learned potential's proposal. Each element's binding energies are tied to one measured line, so the functionals' agreement on their size shows little, and it's their changes between members that test them. The runs have a frozen core, and on our test molecules r²SCAN's 2p shifts of Al, Si, P and S were on average 6 to 7% larger than all-electron PySCF's, by up to 0.6 eV, and some metals' were off by as large a share or more. A small shift whose initial- and final-state parts nearly cancel can be off by a larger one. A member with unlike atoms of an element gives the sort that its note names. Unless the quantity names an element, that atom can be of another element from one member to the next, as the one that binds comes first. Outside metals each face has its own zero, its vacuum level, so a change of binding energy between faces includes that of their potentials, and spectra wouldn't show it as it stands. Members can differ in their site and coverage, and their own records have the known errors."], "members": [{"member": "NF3", "note": "2p3/2 of surface Ga bonded to 3 As, and to F of the species; its sort is unchecked against measurements", "r²SCAN": 0.3, "HSE06": 0.32, "PBEsol": 0.25}, {"member": "ClF3", "note": "3d5/2 of surface In bonded to 2 As, and to F and Cl of the species; its sort is unchecked against measurements", "r²SCAN": 0.61, "HSE06": 0.66, "PBEsol": 0.51}], "agreement": {"margin": 0.1, "all methods": {"on_each_member's_sign": {"agree": 2, "disagree": 0}, "on_each_pair's_order": {"agree": 1, "disagree": 0}}, "HSE06 against r²SCAN": {"on_each_member's_sign": {"agree": 2, "disagree": 0}, "on_each_pair's_order": {"agree": 1, "disagree": 0}, "mean_difference": 0.035, "mean_absolute_difference_as_percent_of_the_mean_size": 7.7, "mean_absolute_difference_in_changes_between_members_as_percent_of_their_mean_size": 9.7}, "PBEsol against r²SCAN": {"on_each_member's_sign": {"agree": 2, "disagree": 0}, "on_each_pair's_order": {"agree": 1, "disagree": 0}, "mean_difference": -0.075, "mean_absolute_difference_as_percent_of_the_mean_size": 16.5, "mean_absolute_difference_in_changes_between_members_as_percent_of_their_mean_size": 16.1}}}]}